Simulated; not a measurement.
{"formula": "CaGeF6", "space_group": "Fm-3m", "property": "electric field gradients and quadrupole couplings", "method": {"name": "r²SCAN", "program": "dft", "known_error": "In our tests on 74 crystals, 83 quadrupole couplings of various elements lay typically 10% from the measured ones, and within 25% four times in five, though small ones can be far off."}, "notes": ["The gradients are for atoms at rest. Vzz is the tensor's principal value of largest size.", "The remaining notes are on the crystal's structure and ground state.", "The gap of a halide in r²SCAN is typically 25 to 35% too narrow, by our tests."], "caution": "The crystal's structure or ground state is in some doubt; see the notes after the results.", "structure": {"cell": {"a": 8.081}, "sites": [["Ca", "4a", 0, 0, 0], ["Ge", "4b", 0.5, 0.5, 0.5], ["F", "24e", 0.2776, 0, 0]], "relaxed_in": "r²SCAN", "starting_structure": "a calculated one from the Open Quantum Materials Database"}, "values": {"sites": {"Ca": {"Vzz_1e21_V_per_m2": 0.0}, "Ge": {"Vzz_1e21_V_per_m2": 0.0}, "F": {"Vzz_1e21_V_per_m2": 14.6, "asymmetry": 0.0, "Vzz_axis": "along ⟨100⟩ (towards a neighbouring Ge)"}}}, "ground_state": {"method": "r²SCAN", "program": "dft", "energy_above_hull_meV_per_atom": 7, "magnetic_order": "none"}, "notes_on_the_results": {"notes": ["Among the atoms of F, Vzz lies along 3 different directions.", "By Löwdin's projections, F's p orbital along the axis of Vzz holds 1.75 electrons, and the two across it 1.94 each on average. These counts move charge from anions to cations, so they compare only between sites with like neighbours, and to about 0.03 electron. In our tests an imbalance of under 0.2 electron followed the gradient poorly.", "The remaining notes are on the crystal's structure and ground state.", "The crystal lies 7 meV per atom above another structure of this formula, one built by analogy with a form of CaSnF₆, in space group R-3."]}, "run_times": {"this_property": ["r²SCAN single point with electric field gradients (8 atoms, 7×7×7 k-mesh): 6 s on 4 vCPUs (AMD EPYC).", "r²SCAN single point (8 atoms, 7×7×7 k-mesh): 5 s on 4 vCPUs (AMD EPYC).", "Together these used 44 vCPU-seconds."]}}